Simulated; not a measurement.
{"formula": "SrMg2Zn9", "space_group": "R-3m", "property": "relaxed structure and formation energy", "method": {"name": "r²SCAN", "program": "dft", "known_error": "On alloys and other crystals with few anions or none in our tests, it missed measured formation enthalpies by 0.05 eV per atom and volumes by 1.5% on average. Its competing phases and elements may have used any of our builds. Put on one zero, their energies agreed within 0.13 meV per atom in nine of ten, but about one magnetic run in fifty ended in another state."}, "notes": ["A learned potential took the relaxation's first steps, and DFT finished it. No distortion of lower symmetry was looked for, except any that an order of spins or orbitals brings, so the crystal may be unstable against one.", "The hull is built from a list of measured and predicted phases of these elements, in the same method. Most of those were relaxed by a learned potential and then loosely by DFT, which in a few left the potential's cell as it was.", "The states at the Fermi level are averaged over about 0.1 eV.", "A label such as Zn1 counts that element's sites, in the structure's order.", "The formation energy is relative to fcc Sr (ferromagnetic in r²SCAN, unlike the real metal; the moments lower that metal by about 8 meV per Sr atom), hcp Mg and hcp Zn.", "Our list of phases has no other structure of this formula, so none was compared."], "structure": {"cell": {"a": 5.303, "c": 25.165}, "sites": [["Sr", "3a", 0, 0, 0], ["Mg", "6c", 0, 0, 0.143], ["Zn", "3b", 0, 0, 0.5], ["Zn", "6c", 0, 0, 0.3337], ["Zn", "18h", 0.1641, 0.8359, 0.2476]], "relaxed_in": "r²SCAN", "before_relaxation": {"source": "a calculated one from the Alexandria database", "space_group": "R-3m", "cell": {"a": 5.387, "c": 25.382}, "sites": [["Sr", "3a", 0, 0, 0], ["Mg", "6c", 0, 0, 0.143], ["Zn", "3b", 0, 0, 0.5], ["Zn", "6c", 0, 0, 0.3342], ["Zn", "18h", 0.1634, 0.8366, 0.247]]}}, "values": {"formation_energy_eV_per_atom": -0.197, "energy_above_hull_meV_per_atom": 15, "cohesive_energy_eV_per_atom": 1.74, "band_gap_eV": 0.0, "states_at_fermi_level_per_eV_per_atom": 0.29, "unenhanced_sommerfeld_coefficient_mJ_per_K2_per_mol_of_atoms": 0.69, "density_g_per_cm3": 5.89, "volume_Å3_per_atom": 17.03, "magnetic_order": "none", "dimensions_of_bonding": 3, "is_polar": false, "nearest_neighbours_Å": {"Zn–Zn": 2.56, "Mg–Zn": 3.02, "Sr–Zn": 3.06}, "neighbours": {"Sr": "18 Zn (6 at 3.06 and 12 at 3.42 Å) and 2 Mg at 3.60 Å", "Mg": "12 Zn (6 at 3.02, 3 at 3.03 and 3 at 3.12 Å), 3 Mg at 3.29 Å and 1 Sr at 3.60 Å", "Zn1": "6 Zn at 2.56 Å and 6 Mg at 3.12 Å [icosahedron]", "Zn2": "9 Zn (3 at 2.64, 3 at 2.65 and 3 at 3.06 Å) and 3 Sr at 3.06 Å", "Zn3": "7 Zn at 2.56 to 2.69 Å, 3 Mg (2 at 3.02 and 1 at 3.03 Å) and 2 Sr at 3.42 Å [icosahedron]"}, "lowest_mixture_of_other_formulas": [{"formula": "MgZn2", "space_group": "P6_3/mmc", "share_of_atoms": 0.5, "formation_energy_eV_per_atom": -0.165, "structure_is_from": "the Materials Project"}, {"formula": "SrZn5", "space_group": "Pnma", "share_of_atoms": 0.5, "formation_energy_eV_per_atom": -0.26, "structure_is_from": "the Materials Project"}], "energy_above_that_mixture_meV_per_atom": 15}, "notes_on_the_results": {"notes": ["The relaxed crystal is itself among the listed phases, one from Alexandria.", "No lower state came from starting with parallel spins."]}, "run_times": {"relaxation_and_ground_state": ["The learned potential PET-MAD, first guess at the structure, which DFT may not use (12 atoms): 14 s on 4 vCPUs (Intel Xeon).", "r²SCAN single point, 5 runs (12 atoms): from 9 s (196 k-points, light settings) to 20 s (500 k-points) on 4 vCPUs (AMD EPYC), summing to 77 s.", "r²SCAN relaxation (12 atoms, 196 k-points, 4 steps): 10 s on 16 vCPUs (AMD EPYC).", "r²SCAN single point with band energies (12 atoms, 256 k-points, bands at 150 k-points): 13 s on 16 vCPUs (AMD EPYC).", "Together these used 12 vCPU-minutes."]}}